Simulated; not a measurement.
{"formula": "C2H4CdCl2N4", "space_group": "P2_1/c", "property": "spin–orbit splittings at the band edges", "method": {"name": "r²SCAN with spin–orbit coupling", "program": "dft", "known_error": "In our tests on 11 semiconductors with no atom heavier than tellurium, r²SCAN's split-off energies were typically 5% under the measured ones (in Carrier and Wei, arXiv:cond-mat/0403409), while its gaps are usually too narrow, and its spin splittings have had only one test against measurement (Sakano et al., arXiv:1205.3005)."}, "notes": ["The bands, and so the gap, were made self-consistent with spin–orbit coupling, with no atom moved.", "The crystal has an inversion, which with time reversal keeps every level twofold, so no band's spins are split.", "Coordinates of k are in the reciprocal axes of the conventional cell.", "The remaining notes are on the crystal's structure and ground state.", "The gap in r²SCAN+rVV10 is typically 20 to 30% too narrow, by our tests."], "values": {"r²SCAN_gap_without_the_coupling_eV": 4.78, "r²SCAN_gap_with_the_coupling_eV": 4.78, "valence_top_at": "zone-boundary point k = (0.5, 0.5, −0.5)", "conduction_bottom_at": "near k = (0, 0.42, 0)", "valence_spin_splitting_meV": 0, "valence_spin_splitting_coefficient_α_eV_Å": 0, "conduction_spin_splitting_meV": 0, "conduction_spin_splitting_coefficient_α_eV_Å": 0}, "structure": {"cell": {"a": 6.73, "b": 8.959, "c": 11.732, "beta": 116.37}, "sites": [["Cd", "4e", 0.2269, 0.0971, 0.4736], ["C", "4e", 0.222, 0.1806, 0.1919], ["C", "4e", 0.2489, 0.031, 0.0422], ["N", "4e", 0.215, 0.1681, 0.0803], ["N", "4e", 0.2266, 0.0174, 0.9247], ["N", "4e", 0.2241, 0.1994, 0.291], ["N", "4e", 0.299, 0.5881, 0.6168], ["H", "4e", 0.2002, 0.1073, 0.8674], ["H", "4e", 0.2549, 0.5822, 0.3936], ["H", "4e", 0.3113, 0.5843, 0.7062], ["H", "4e", 0.3127, 0.6897, 0.5832], ["Cl", "4e", 0.199, 0.5568, 0.1525], ["Cl", "4e", 0.3442, 0.6564, 0.9037]], "relaxed_in": "r²SCAN+rVV10", "starting_structure": "a measured one from the Crystallography Open Database"}, "ground_state": {"method": "r²SCAN+rVV10", "program": "dft", "energy_above_hull_meV_per_atom": 83, "magnetic_order": "none"}, "notes_on_the_results": {"notes": ["Without the coupling, neither edge is a threefold level that lies clear of the other bands, so no split-off energy is given."]}, "run_times": {"this_property": ["r²SCAN single point, 2 runs (52 atoms): 10 s (16 k-points) and 15 s (72 k-points) on 16 vCPUs (AMD EPYC).", "r²SCAN single point with band energies, 3 runs (52 atoms, 16 k-points): from 20 s (bands at 35 k-points) to 36 s (bands at 69 k-points) on 16 vCPUs, summing to 81 s.", "r²SCAN+SOC single point with band energies (52 atoms, 16 k-points, with a search for the band edges over many further k-points): 41 s on 16 vCPUs (AMD EPYC).", "Together these used 39 vCPU-minutes."]}}